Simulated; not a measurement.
{"formula": "PdF4", "space_group": "Fdd2", "property": "point defect", "of": {"defect": "interstitial Pd"}, "method": {"name": "r²SCAN supercell at one k-point, searched from several starting structures in PBEsol, corrected for its size, and set against HSE06's band edges", "program": "VASP 6.6.1, with our DFT code for the band edges and the permittivity, and pydefect 0.10.1 for the correction"}, "notes": ["Charges from +4 to 0 were calculated, in a supercell of 80 atoms whose images lie 10.8 Å apart. There, at one mean-value k-point, away from Γ, VASP relaxed 21 defect structures with PBEsol, and then, with r²SCAN, the best at each charge that the defect held. A relaxation stops, often at its first step in the second functional, once it is predicted to gain under 4 meV more in the first or 8 meV in the second, and that gain is counted. One that runs out of steps may have up to 50 meV left. The size correction (after Kumagai and Oba) uses a static permittivity of 3.6 to 5.6 by axis.", "The remaining notes are on the crystal's structure and ground state.", "In our tests on compounds of Rh, Ir, Pd, Pt or Au with oxygen or a halogen, the gap in r²SCAN was typically 30 to 50% narrower than HSE06's, which may itself be too wide."], "caution": "Some of these results are doubtful; see the notes after them.", "values": {"host_band_gap_eV": 2.98, "stable_charges": [2, 1, 0], "further_charges_may_be_stable": true, "transition_levels": [{"charges": "+2/+1", "above_valence_band_eV": 1.06, "below_conduction_band_eV": 1.92}, {"charges": "+1/0", "above_valence_band_eV": 1.94, "below_conduction_band_eV": 1.03}], "formation_energy_with_fermi_level_at_valence_band_top_eV": {"+2": -0.41, "+1": 0.65, "0": 2.59}, "formation_energy_with_fermi_level_in_mid_gap_eV": 2.14, "growth_for_these_energies": {"chemical_potentials_from_elements_at_0_K_eV": {"Pd": -3.29}, "in_equilibrium_with": ["solid PdF₃ from our own calculations"]}, "unpaired_electrons": {"+2": 2, "+1": 1, "0": null}, "capture_of_a_carrier": {"charge_before": 2, "captures": "electron", "zero_phonon_line_eV": 1.91, "relaxation_energy_eV": 0.17, "mean_phonon_energy_meV": 47, "huang_rhys_factor": 3.7, "classical_barrier_to_nonradiative_capture_eV": 4.41, "emission_peak_if_radiative_eV": 1.74, "emission_width_at_300_K_eV": 0.25}}, "structure": {"cell": {"a": 9.16, "b": 9.426, "c": 5.794}, "sites": [["Pd", "8a", 0, 0, 0], ["F", "16b", 0.1132, 0.0895, 0.7807], ["F", "16b", 0.1144, 0.0915, 0.2589]], "relaxed_in": "r²SCAN", "starting_structure": "a measured one from the Crystallography Open Database"}, "ground_state": {"method": "r²SCAN", "program": "our DFT code", "energy_above_hull_meV_per_atom": 0, "magnetic_order": "none"}, "notes_on_the_results": {"notes": ["Aligned by the mean electrostatic potential, HSE06's valence-band top lies 1.24 eV below r²SCAN's, and its conduction-band bottom 0.51 eV above r²SCAN's, whose gap is 1.23 eV with the supercell's settings. Unless it is said below, a deep level stays put while those edges move, so its depth changes by that edge's shift.", "At a charge of +2, with two unpaired electrons and 67% of the atoms' spin on one Pd, it has 6 F at 2.03 to 2.16 Å. At a charge of +1, with one unpaired electron and 64% of the atoms' spin on two Pd, it has 6 F at 1.98 to 2.16 Å. At a charge of 0, with two unpaired electrons and 59% of the atoms' spin on four Pd, it has 6 F at 1.94 to 2.14 Å.", "By these energies the crystal can't form from F₂ at 1000 K and 1 bar (−1.09 eV for F), so the growth that needs the least of that gas is taken, whether or not it is the best. From its element at 0 K, whatever else that would form, it costs 3.29 eV less.", "At a charge of +2 the defect can capture an electron from the conduction-band bottom, which frees 1.91 eV. The atoms then move, by 1.7 amu^½ Å in mass-weighted distance, and give 0.17 eV to phonons, so the emission peaks at 1.74 eV. Of that relaxation, 0.05 eV is the correction for the cell's size, mostly for the ions' polarisation beyond it. The motion and its forces are only those within the cell. By the forces that set off that motion, the phonons' mean energy is 47 meV, and so the Huang–Rhys factor is 3.7. That makes the band 0.21 eV wide at half its height in the cold, and 0.25 eV at 300 K. The two states' parabolas cross 4.4 eV up, which is the classical barrier to capture without light. Any error in HSE06's gap passes into these energies. Stiff modes rule the phonons' mean energy, so the Huang–Rhys factor is a lower bound. This isn't the light of a transition within Pd's own d or f shells, which wasn't calculated. The electron is taken from its band's edge, though by this method it first traps itself in this crystal, by perhaps 0.21 eV, which would lower the zero-phonon line by as much. In our tests in GaN, this method's emission peaks were 0.15 to 0.9 eV too low.", "Where Pd has a partly filled d or f shell, its levels are less sure, since r²SCAN misplaces such a shell. The spin isn't settled, since with no unpaired electrons the charge of 0 lies only about 0.09 eV higher than with two. No run was made at a negative charge, since the search stops where PBEsol shows no level of the defect's own for more electrons, so such a state isn't ruled out.", "These numbers aren't settled, and are only for information. With the Fermi level at the valence-band top, the formation energy came out at 0.90 eV at a charge of +4.", "With the Fermi level less than 0.21 eV above the valence-band top its energy is below zero, so it would form until it had pushed the Fermi level back.", "The size correction reaches 1.9 eV, so the energy at a charge of +2 is less sure. The level (+2/+1) lies inside r²SCAN's own valence band, and would leave the gap if it moved with that edge to HSE06's. Each charge's spin was chosen at a k-point that splits degenerate levels, and in PBEsol unless another came close there, so a higher one may be the true one. Only its likeliest places were calculated, so a lower one may have been missed. Only the nearest neighbours are listed, so longer bonds may be left out. In such a compound of Pd, HSE06's gap may be too wide as well as too narrow, and the levels' depths err with it. The edges' error also passes into the formation energies of charged states, and of those with a shallow or localised carrier."], "on_the_method": {"known_error": "This sort of defect wasn't checked systematically, but donors' levels deeper than 0.1 eV were 0.4 eV from measured ones on average, and anion vacancies' 0.6 eV; formation energies were 0.5 eV off for Schottky and Frenkel pairs, nearly all in halides, and a like calculation of neutral oxygen vacancies was 0.8 eV off."}}, "run_times": {"this_property": ["Our DFT code, r²SCAN single point (10 atoms, 72 k-points): 7 s on 4 vCPUs (AMD EPYC).", "Our DFT code, HSE06 single point with band energies (10 atoms, 5×5×5 k-mesh, bands at 3 k-points): 62 s on 16 vCPUs (AMD EPYC).", "Our DFT code, r²SCAN single point with band energies (10 atoms, 189 k-points, bands at 4 k-points): 12 s on 4 vCPUs (AMD EPYC).", "Our DFT code, r²SCAN DFPT Γ-point phonons, permittivity and Born charges with their ground state (10 atoms, 6×6×6 k-mesh, further k-points of its own for the field's response): 29 s on 16 vCPUs (AMD EPYC).", "pydefect, finite-size charge corrections, 20 runs: 2 to 3 s each on 4 vCPUs, summing to 43 s.", "Its runs, timed or not, include those on the perfect crystal, and any on an element, but not those behind its hull of competing phases."]}}